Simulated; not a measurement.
{"formula": "Y2Rh3Al5", "space_group": "Cmc2_1", "property": "relaxed structure and formation energy", "method": {"name": "r²SCAN", "program": "dft", "known_error": "On alloys and other crystals with few anions or none in our tests, it missed measured formation enthalpies by 0.05 eV per atom and volumes by 1.5% on average. Its competing phases and elements may have used any of our builds. Put on one zero, their energies agreed within 0.13 meV per atom in nine of ten, but about one magnetic run in fifty ended in another state."}, "notes": ["A learned potential took the relaxation's first steps, and DFT finished it. No distortion of lower symmetry was looked for, except any that an order of spins or orbitals brings, so the crystal may be unstable against one.", "The hull is built from a list of measured and predicted phases of these elements, in the same method. Most of those were relaxed by a learned potential and then loosely by DFT, which in a few left the potential's cell as it was.", "In our tests the cohesive energies of 22 transition metals missed by 0.4 eV per atom on average, and a compound carries its elements' errors in proportion.", "The states at the Fermi level are averaged over about 0.1 eV.", "A label such as Y1 counts that element's sites, in the structure's order.", "The formation energy is relative to hcp Y (ferromagnetic in r²SCAN, unlike the real metal; the moments lower that metal by about 40 meV per Y atom), fcc Rh and fcc Al.", "Our list of phases has no other structure of this formula, so none was compared."], "values": {"formation_energy_eV_per_atom": -0.851, "energy_above_hull_meV_per_atom": 104, "cohesive_energy_eV_per_atom": 5.1, "band_gap_eV": 0.0, "states_at_fermi_level_per_eV_per_atom": 0.48, "unenhanced_sommerfeld_coefficient_mJ_per_K2_per_mol_of_atoms": 1.14, "density_g_per_cm3": 5.84, "volume_Å3_per_atom": 17.68, "magnetic_order": "none", "dimensions_of_bonding": 3, "is_polar": true, "nearest_neighbours_Å": {"Rh–Al": 2.5, "Y–Rh": 2.68}, "neighbours": {"Y1": "5 Rh (1 at 2.68, 2 at 2.94 and 2 at 3.12 Å), 8 Al at 3.10 to 3.37 Å and 2 Y at 3.57 Å", "Y2": "4 Rh (2 at 2.95 and 2 at 3.18 Å) and 10 Al at 3.02 to 3.34 Å", "Rh1": "6 Al at 2.56 to 2.89 Å and 3 Y (1 at 2.68 and 2 at 2.95 Å)", "Rh2": "7 Al at 2.50 to 2.58 Å and 2 Y at 3.18 Å", "Rh3": "5 Al at 2.53 to 2.69 Å and 4 Y (2 at 2.94 and 2 at 3.12 Å)", "Al1": "3 Rh (2 at 2.53 and 1 at 2.56 Å), 5 Al (1 at 2.91, 2 at 3.08 and 2 at 3.22 Å) and 4 Y (2 at 3.12, 1 at 3.14 and 1 at 3.15 Å)", "Al2": "4 Rh (2 at 2.57 and 2 at 2.58 Å), 5 Al (1 at 2.65, 2 at 2.99 and 2 at 3.02 Å) and 3 Y (2 at 3.13 and 1 at 3.16 Å)", "Al3": "3 Rh (1 at 2.51 and 2 at 2.52 Å), 4 Al (1 at 2.65, 1 at 2.91 and 2 at 2.99 Å) and 3 Y (2 at 3.02 and 1 at 3.11 Å)", "Al4": "4 Rh (1 at 2.50, 1 at 2.62 and 2 at 2.89 Å), 5 Al (2 at 3.02, 1 at 3.08 and 2 at 3.22 Å) and 3 Y (1 at 3.34 and 2 at 3.37 Å)", "Al5": "4 Rh (2 at 2.57, 1 at 2.58 and 1 at 2.69 Å), 5 Y (1 at 3.04, 2 at 3.10 and 2 at 3.18 Å) and 3 Al at 3.08 Å"}, "lowest_mixture_of_other_formulas": [{"formula": "Y2Rh3Al9", "space_group": "Cmcm", "share_of_atoms": 0.467, "formation_energy_eV_per_atom": -0.894, "structure_is_from": "the Materials Project"}, {"formula": "YRhAl", "space_group": "Pnma", "share_of_atoms": 0.4, "formation_energy_eV_per_atom": -0.956, "structure_is_by_analogy": true}, {"formula": "RhAl", "space_group": "Pm-3m", "share_of_atoms": 0.133, "formation_energy_eV_per_atom": -1.167, "structure_is_from": "the Materials Project"}], "energy_above_that_mixture_meV_per_atom": 104}, "structure": {"cell": {"a": 4.237, "b": 24.727, "c": 6.751}, "sites": [["Y", "4a", 0, 0.0236, 0], ["Y", "4a", 0, 0.3248, 0.0705], ["Rh", "4a", 0, 0.1091, 0.755], ["Rh", "4a", 0, 0.2708, 0.5905], ["Rh", "4a", 0, 0.4513, 0.7867], ["Al", "4a", 0, 0.0988, 0.3774], ["Al", "4a", 0, 0.2067, 0.8911], ["Al", "4a", 0, 0.2134, 0.2831], ["Al", "4a", 0, 0.3707, 0.5358], ["Al", "4a", 0, 0.4447, 0.1685]], "relaxed_in": "r²SCAN", "before_relaxation": {"source": "a calculated one from the Alexandria database", "space_group": "Cmc2_1", "cell": {"a": 4.259, "b": 24.837, "c": 6.781}, "sites": [["Y", "4a", 0, 0.0229, 0], ["Y", "4a", 0, 0.3248, 0.0666], ["Rh", "4a", 0, 0.1092, 0.7539], ["Rh", "4a", 0, 0.2709, 0.5846], ["Rh", "4a", 0, 0.4516, 0.7883], ["Al", "4a", 0, 0.0997, 0.373], ["Al", "4a", 0, 0.2068, 0.8851], ["Al", "4a", 0, 0.2121, 0.2783], ["Al", "4a", 0, 0.3713, 0.5347], ["Al", "4a", 0, 0.4449, 0.1709]]}}, "notes_on_the_results": {"notes": ["No lower state came from starting with parallel or opposed spins."]}, "run_times": {"relaxation_and_ground_state": ["The learned potential PET-MAD, first guess at the structure, which DFT may not use (20 atoms): 19 s on 4 vCPUs (AMD EPYC).", "r²SCAN single point, 2 runs (20 atoms): 37 s (120 k-points, light settings) and 46 s (36 k-points, spin-polarised) on 4 vCPUs (Intel Xeon).", "r²SCAN single point, 11 runs (20 atoms): from 18 s to 47 s (both of those: 120 k-points, spin-polarised, light settings) on 16 vCPUs, summing to 5.3 min.", "r²SCAN relaxation (20 atoms, 120 k-points, 7 steps): 35 s on 16 vCPUs (Intel Xeon).", "r²SCAN single point with band energies (20 atoms, 120 k-points, bands at 125 k-points): 37 s on 16 vCPUs (Intel Xeon).", "Together these used 1.8 vCPU-hours."]}}